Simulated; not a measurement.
{"formula": "Cr2FeNi", "space_group": "Pmmm", "property": "orbital make-up of the electronic states", "method": {"name": "r²SCAN, with Löwdin's projections of the states", "program": "our DFT code", "known_error": "In our tests on 61 crystals, our DFT code and VASP agreed within 0.05 eV on a centre and 1 point on a share nine times in ten, but another choice of orbitals often changes a share by 10 to 60% of itself, and typically moves a centre by 0.1 eV, or by 0.3 for an early metal's d and 0.7 for a metal's p."}, "notes": ["Our DFT code projects the states on free atoms' orbitals, made orthogonal by Löwdin's method, and our own script averages over energy, so counts and shares are approximate.", "A shell's centre is the mean energy of the middle 80% of its filled states, over all its element's atoms, and its marks are the means around their 10% and 90% points. Its count includes its share of the bonds, so a formally empty shell has one too.", "Energies are from the Fermi level, and states are counted down to −12 eV, or −17 for Cr 3d. A shell may have gaps between its marks, so its centre is a mean and needn't be a level. Weight in a distant band can pull a mark far out, and the centre too.", "Densities of states are of both spins, and are converged to about 5%, except beside narrow peaks and in dips. Those at the Fermi level are averaged over about 0.1 eV, so beside a steep edge they take in its tail.", "The rest of the states lies in shells that aren't named, such as most elements' outer s, or in no orbital, as between the atoms. Most metals' empty p shells aren't projected on, so their neighbours' counts and shares take in part of that weight.", "The remaining notes are on the crystal's structure and ground state.", "r²SCAN puts the magnetic metals Cr, Fe and Co too low in energy beside many of their compounds, so one that has been made can seem unstable, most of all where that element is among its competing phases.", "r²SCAN can give a metal moments that are too large, or that the real one lacks, and can choose the wrong order.", "r²SCAN's large moments on Cr made several metals' volumes over 5% too large in our tests."], "values": {"filled_shells": {"Cr 3d": {"electrons_per_atom": 5.1, "centre_eV": -2.23, "lower_mark_eV": -4.2, "upper_mark_eV": -0.7}, "Fe 3d": {"electrons_per_atom": 6.6, "centre_eV": -3.39, "lower_mark_eV": -4.8, "upper_mark_eV": -1.0}, "Ni 3d": {"electrons_per_atom": 8.8, "centre_eV": -2.37, "lower_mark_eV": -3.9, "upper_mark_eV": -1.1}}, "states_at_the_fermi_level_per_eV_per_atom": 0.59, "mean_states_per_eV_per_atom_in_ranges_from_the_fermi_level": {"−1.5 to 0 eV": 1.06, "−0.3 to 0 eV": 0.78, "0 to 0.3 eV": 0.52, "0 to 1.5 eV": 0.89}, "shares_at_the_fermi_level_percent": {"Fe 3d": 39, "Cr 3d": 32, "Ni 3d": 17, "the rest": 12}, "states_at_the_fermi_level_per_eV_per_atom_of_its_element": {"Cr 3d": 0.38, "Fe 3d": 0.92, "Ni 3d": 0.4}}, "structure": {"cell": {"a": 3.367, "b": 3.738, "c": 3.943}, "sites": [["Cr", "1a", 0, 0, 0], ["Cr", "1f", 0.5, 0.5, 0], ["Fe", "1d", 0.5, 0, 0.5], ["Ni", "1g", 0, 0.5, 0.5]], "relaxed_in": "r²SCAN", "starting_structure": "a calculated one from the Alexandria database"}, "ground_state": {"method": "r²SCAN", "program": "our DFT code", "energy_above_hull_meV_per_atom": 178, "magnetic_order": "ferrimagnetic"}, "notes_on_the_results": {"notes": ["Within 1.5 eV of the Fermi level the density of states, per eV and atom and averaged over about 0.1 eV, is highest (1.87) at the lower end of that range. Within 1.5 eV of the Fermi level it is lowest (0.50) at +0.20 eV.", "The remaining notes are on the crystal's structure and ground state.", "The crystal's relaxation began in space group P4/mmm with 4 atoms in the primitive cell, and didn't keep that symmetry."]}, "run_times": {"this_property": ["Our DFT code, r²SCAN single point with density of states (4 atoms, 990 k-points, 6,120-point k-mesh for the density of states, spin-polarised): 16 s on 16 vCPUs (AMD EPYC)."]}}